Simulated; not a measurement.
{"material": "P4/nmm LaOBr(001) on Fm-3m VN(100)", "what": "A dielectric film's permittivity, and the inverse capacitance of its ideal interface, calculated in r²SCAN+rVV10", "check_against_measurements": "The interface capacitance from this method failed its check against measurements, so it is only an ideal, abrupt interface's and shouldn't be taken for a real device's. On six measured capacitors it did worse than guessing, being about 60 m²/F too low for two of amorphous Al₂O₃, for which sapphire stood in, and from 7 too low to 9 too high for the others. The permittivities were far better than guessing, but also missed the bars that were set beforehand: the static one through a few crystals with soft modes, and the electronic one narrowly.", "cell": {"method": "Both lattices are from r²SCAN+rVV10 in VASP, and the electrode is strained to fit the film. This is the pair's smallest fit, whose faces needn't be those that would grow. The learned potential PET-MAD, with D3's dispersion, relaxed 32 placings and chose the endings and how the two lie. r²SCAN+rVV10 in our DFT code then relaxed the stack to 0.01 eV/Å, within any symmetry that it nearly had, and with the electrode's last 3 Å held where that potential left it. The DFT runs have no spin. It wasn't searched for unstable modes, and nothing tests whether the two would react.", "film": {"bulk_lattice_lengths_A": [4.143, 4.143, 7.401], "atoms": 30, "thickness_between_outer_atoms_A": 35.2, "plane_at_the_interface_before_relaxing": "1 Br"}, "electrode": {"bulk_lattice_lengths_A": [4.099, 4.099, 4.099], "atoms": 20, "thickness_between_outer_atoms_A": 8.2, "plane_at_the_interface_before_relaxing": "2 V and 2 N", "strain_in_the_plane": "+1.1% and +1.1%"}, "shortest_distance_across": "3.01 Å, from the electrode's V to the film's Br"}, "with_frozen_ions": {"method": "r²SCAN+rVV10, with electrons and then holes drawn in by a charged sheet over the film. The ions are frozen.", "program": "our DFT code", "no_value": "The gate changed the filling of the film's own levels by more than our limit, which is 2% of the added carriers, with both electrons and holes. That says nothing of a real stack's leakage, since this functional's gaps are too narrow and the levels may belong to the film's cut faces."}, "bulk_crystal": {"method": "The dielectric response of the film's bulk crystal in r²SCAN+rVV10, along the film's normal, at 0 K and in a fixed cell", "program": "our DFT code", "known_error": "Against measurements, the electronic value was 5% too high on average (41 crystals). The static one was a median of 5% off (43), but up to 60% too high where a mode is soft, and over three times too high in rutile.", "pressure_at_this_lattice_GPa": 0.1, "static_permittivity": 11.1, "electronic_permittivity": 4.27}, "structure": {"about": "As relaxed above. The first 30 atoms are the film's.", "cell_in_the_plane_A": [[4.143, 0.0], [0.0, 4.143]], "symbols": "Br La O O La Br Br La O O La Br Br La O O La Br Br La O O La Br Br La O O La Br V N V N V N V N V N V N V N V N V N V N", "positions_A": "2.09 0.02 52.19; 0.02 2.09 50.61; 0.02 0.02 49.42; 2.09 2.09 49.42; 2.09 0.02 48.22; 0.02 2.09 46.73; 2.09 0.02 44.69; 0.02 2.09 43.20; 0.02 0.02 42.00; 2.09 2.09 42.00; 2.09 0.02 40.80; 0.02 2.09 39.31; 2.09 0.02 37.28; 0.02 2.09 35.79; 0.02 0.02 34.59; 2.09 2.09 34.59; 2.09 0.02 33.39; 0.02 2.09 31.90; 2.09 0.02 29.86; 0.02 2.09 28.37; 0.02 0.02 27.18; 2.09 2.09 27.18; 2.09 0.02 25.98; 0.02 2.09 24.49; 2.09 0.02 22.45; 0.02 2.09 20.96; 0.02 0.02 19.76; 2.09 2.09 19.76; 2.09 0.02 18.57; 0.02 2.09 17.03; 0.04 2.11 6.24; 0.05 0.04 6.00; 0.05 0.04 8.04; 0.05 2.12 8.13; 4.09 2.02 10.22; 0.08 0.01 10.12; 4.07 0.19 12.15; 0.14 2.21 12.15; 4.13 2.06 14.02; 0.03 0.04 14.23; 2.12 0.04 6.24; 2.12 2.12 6.00; 2.12 2.12 8.04; 2.12 0.05 8.13; 2.20 0.13 10.19; 2.08 2.15 10.12; 2.26 2.00 12.15; 2.04 4.11 12.14; 2.14 0.06 13.99; 2.12 2.10 14.23"}, "run_times": ["structure search with the learned potential PET-MAD and D3 (50 atoms): 113 s on 16 vCPUs (AMD EPYC).", "r²SCAN+rVV10 relaxation of the stack in our DFT code (50 atoms): 198 s on 16 vCPUs (AMD EPYC).", "r²SCAN+rVV10 gating of the stack with frozen ions in our DFT code, 2 runs (50 atoms): 217 to 284 s each on 16 vCPUs (AMD EPYC).", "r²SCAN+rVV10 dielectric response of the bulk crystal in our DFT code (6 atoms): 66 s on 16 vCPUs (Intel Xeon)."]}